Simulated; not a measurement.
{"formula": "FePd3As2", "space_group": "C2/m", "property": "magnetic moments under pressure", "method": {"name": "r²SCAN, from cells of slightly less and more volume with the shape and atoms relaxed, at 0 K", "program": "dft", "known_error": "In our tests of r²SCAN on three strongly magnetic metals, the net moment's fall with pressure was within 12% of the measured one in two of them, but three times too small in YFe₂, and in 29 crystals whose d ln m/d ln V was 1 or more, another meta-GGA found no magnetic order in half, and typically differed by a factor of two in the rest."}, "notes": ["The remaining notes are on the crystal's structure and ground state.", "r²SCAN puts the magnetic metals Cr, Fe and Co too low in energy beside many of their compounds, so one that has been made can seem unstable, most of all where that element is among its competing phases.", "r²SCAN can give a metal moments that are too large, or that the real one lacks, and can choose the wrong order."], "caution": "Some of these results are doubtful; see the notes after them.", "structure": {"cell": {"a": 13.177, "b": 5.383, "c": 5.62, "beta": 112.39}, "sites": [["Fe", "4g", 0, 0.2492, 0], ["Pd", "4h", 0, 0.2496, 0.5], ["Pd", "4i", 0.1785, 0, 0.925], ["Pd", "4i", 0.3185, 0, 0.6075], ["As", "4i", 0.1241, 0, 0.3294], ["As", "4i", 0.3785, 0, 0.1118]], "relaxed_in": "r²SCAN", "starting_structure": "a calculated one from the Alexandria database"}, "values": {"log_moment_slope_with_log_volume": 2.41, "hydrostatic_bulk_modulus_GPa": 118}, "ground_state": {"method": "r²SCAN", "program": "dft", "energy_above_hull_meV_per_atom": 45, "magnetic_order": "antiferromagnetic"}, "notes_on_the_results": {"notes": ["With 2% less and more volume (steps of 0.02 in ln V), and the shape and atoms relaxed, in the same magnetic order, the pressure changes by +2.47 and −2.23 GPa, which is a bulk modulus of 118 GPa. Each 1% of volume changes a by 0.12%, b by 0.30% and c by 0.65%, and the angles too.", "The integral of the spin density's size, which is 0.45 μB per atom, changes by −5.13% when squeezed and by +4.50% when stretched, so d ln m/d ln V is 2.41.", "Its elastic constants didn't settle whether the structure is mechanically stable, and these results are for it with its symmetry kept.", "The remaining notes are on the crystal's structure and ground state.", "The crystal's relaxation began in space group Ibam with 12 atoms in the primitive cell, and didn't keep that symmetry."]}, "run_times": {"this_property": ["r²SCAN relaxation in a fixed cell, 9 runs (24 atoms, 240 k-points, spin-polarised): from 2.4 min (2 steps) to 5.6 min (4 steps) on 16 vCPUs (Intel Xeon), summing to 37 min."]}}